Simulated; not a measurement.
{"conductor": "Ru (hcp)", "grain_boundary": "asymmetric 64° boundary (8 -9 1 12)/(3 2 -5 -18)", "guest": "O", "series": ["One O atom in each repeat of the asymmetric 64° boundary (8 -9 1 12)/(3 2 -5 -18) of Ru (hcp)"], "method_of_the_energies": "Plane-wave PAW DFT in our DFT code, at 0 K, without vibrations or spin–orbit coupling. The periodic cell has 288 atoms, and two boundaries about 16 Å apart, which an inversion makes alike. r²SCAN relaxed its atoms (to 0.015 eV/Å, on a coarser mesh, and without the program's test for saddles) and its third vector. The energies are single points on a mesh of 16 k-points in the whole zone, in a single layer along the normal, with a Gaussian smearing of 0.15 eV extrapolated to none, and with the search for lower electronic states on. Those in PBEsol and RPBE are on r²SCAN's structures, scaled evenly to each method's own bulk volume. The plane waves fade out smoothly around 540 eV in r²SCAN, 510 eV in PBEsol and 510 eV in RPBE. The segregation energy is the cost of moving the guest to the boundary from the perfect crystal, so a negative one favours the boundary. In the perfect crystal the guest has the lowest of 3 forms that r²SCAN relaxed, in holes that a learned potential proposed or in an atom's place. That cell is fixed, and has 144 sites and 66 k-points. Any of the host's atoms that are gained or lost count at the bulk's energy. The clean boundary has the same cutoffs and k-points.", "method_of_the_resistance": "Landauer transmission at zero bias between two semi-infinite perfect crystals, from plane-wave PAW DFT in our DFT code, in r²SCAN, PBEsol and LAK (the meta-GGA of Lebeda, Aschebrock and Kümmel), all on one structure. The junction's potential comes from a slab of 420 atoms, with about 15 Å or more of each crystal, k-points that span 38 Å or more, a Gaussian smearing of 0.1 eV and no search for lower electronic states. Each crystal's potential comes from a bulk run of its own. The plane waves fade out smoothly around 540 eV in r²SCAN, 510 eV in PBEsol and 570 eV in LAK. The conductance per area, G, is averaged over the electrons' energies at 300 K, with the atoms at rest, and is summed over 42 inequivalent k-points in r²SCAN, on a fixed mesh of 10×8. With G₁ and G₂ the perfect crystals' ballistic conductances, the specific resistance is 1/G − (1/G₁ + 1/G₂)/2, a formula that takes the arriving electrons' directions to be randomised. 1 fΩ m² is 10⁻¹⁵ Ω m². The junction is one boundary of the periodic cell, cut midway to the next on each side, and not relaxed again. The program's second, refined self-consistent run was left out.", "structure_found_by": "The clean boundary is the lowest that r²SCAN relaxed after a search on learned potentials. The learned potential PET-MAD relaxed one O atom in each of 186 of the boundary's holes, which gave 159 unlike sites that lie within 4 Å of its plane and beside a disturbed atom. This series takes that potential's three lowest, and others spread evenly over its ranks. This one was number 3 from the lowest, and r²SCAN relaxed it, with no annealing. The guests repeat with the cell.", "tests": "For three lone O and C atoms at such boundaries in Ru and Cu, finer meshes at the boundary changed the segregation energy by at most 0.025 eV (2.5%). A finer sum over k-points, with 15 Å of each crystal in place of 11, changed the added resistance by at most 3% of itself. Thicker grains weren't tested with a guest. Without one, grains about 1.7 times as thick changed the resistance by 7% in MoSi2, by 4% in Cu and by under 2% in seven other conductors. On 15 ordered grain boundaries in 11 conductors, 25 Å of each crystal in the slab changed the resistance by at most 0.5%. As a second code, SIESTA with TBtrans repeated 21 of our smaller general boundaries and faults in PBEsol, on the same structures and by the same formula. Of those, 9 had guests, and all were drawn at random. Our DFT code's whole resistance differed from SIESTA's by a median 0.9%, and by at most 19%.", "lab_check": "We found no usable measurement of what a known amount of an impurity adds to a boundary's resistance. On elemental metals' clean boundaries this method missed its lab check, as in earlier studies, since real polycrystals resisted up to several times as much. These energies haven't been compared with measurements.", "geometry": {"chosen": "At random, from the boundaries with unlike planes on the two sides that fit a small periodic cell, are turned by over 15° and lie over 10° from a symmetric one. It stands for a general boundary, but isn't a draw from a real film's.", "lower grain": {"plane": "(8 -9 1 12)", "along_x": "[-2 -5 7 -3]"}, "upper grain": {"plane": "(3 2 -5 -18)", "along_x": "[-5 -2 7 -3]"}, "disorientation_deg": 64, "that_smallest_equivalent_rotation's_axis_from_the_boundary's_normal_deg": 71, "largest_strain_of_either_grain_in_the_plane_percent": 0.09, "r²SCAN_lattice_constants_A": [2.704, 2.704, 4.262]}, "guests_per_nm2": 0.8, "segregation_energy_eV": {"r²SCAN": -2.48, "PBEsol": -2.52, "RPBE": -2.31}, "resistance": {"r²SCAN": {"specific_resistance_fOhm_m2": 0.703, "conductance_per_fOhm_m2": 0.78, "perfect_crystal's_ballistic_conductance_per_fOhm_m2": {"lower grain": 1.69, "upper grain": 1.76}, "percent_of_channels_reflected": {"lower grain": 53.9, "upper grain": 55.8}, "percent_that_must_reflect_for_want_of_a_channel_at_the_same_wavevector_of_this_cell": {"lower grain": 2.0, "upper grain": 6.0}, "change_in_the_resistance_on_every_other_k_point_percent": -0.2}, "PBEsol": {"specific_resistance_fOhm_m2": 0.701, "conductance_per_fOhm_m2": 0.779, "perfect_crystal's_ballistic_conductance_per_fOhm_m2": {"lower grain": 1.68, "upper grain": 1.75}, "percent_of_channels_reflected": {"lower grain": 53.7, "upper grain": 55.6}, "percent_that_must_reflect_for_want_of_a_channel_at_the_same_wavevector_of_this_cell": {"lower grain": 2.0, "upper grain": 6.0}, "change_in_the_resistance_on_every_other_k_point_percent": 0.0}, "LAK": {"specific_resistance_fOhm_m2": 0.711, "conductance_per_fOhm_m2": 0.7764, "perfect_crystal's_ballistic_conductance_per_fOhm_m2": {"lower grain": 1.7, "upper grain": 1.77}, "percent_of_channels_reflected": {"lower grain": 54.2, "upper grain": 56.1}, "percent_that_must_reflect_for_want_of_a_channel_at_the_same_wavevector_of_this_cell": {"lower grain": 2.0, "upper grain": 6.0}, "change_in_the_resistance_on_every_other_k_point_percent": -0.4}}, "its_range_across_methods_as_percent_of_their_mean": 1.4, "resistivity_that_one_such_boundary_across_a_line_every_10_nm_would_add_uOhm_cm": {"r²SCAN": 7.03, "PBEsol": 7.01, "LAK": 7.11}, "the_clean_boundary": {"r²SCAN_energy_J_m2": 2.11, "specific_resistance_fOhm_m2": {"r²SCAN": 0.692, "PBEsol": 0.692, "LAK": 0.699}}, "added_resistance": {"fOhm_m2": {"r²SCAN": 0.011, "PBEsol": 0.01, "LAK": 0.012}, "as_percent_of_the_clean": {"r²SCAN": 1.6, "PBEsol": 1.4, "LAK": 1.7}, "agreement": "It's within our margin of 1.5% in some of the methods.", "fOhm_m2_on_every_other_k_point": {"r²SCAN": 0.008, "PBEsol": 0.007, "LAK": 0.009}}, "the_boundary": {"about": "In r²SCAN, against the perfect crystal with as many atoms. An atom is disturbed if its dozen or so nearest neighbours lie, as a root mean square, over 0.26 Å from their places on either side. Those counts, the distances and the holes are of the host's atoms alone. A guest's neighbours reach to 1.25 times its shortest bond to another element, allowing for the atoms' sizes.", "guests": [{"height_over_the_boundary's_plane_A": 0.3, "neighbours_A": [["Ru", 1.96], ["Ru", 2.07], ["Ru", 2.1], ["Ru", 2.1]], "Voronoi_volume_A3": 12.1, "Bader_charge_e": -0.99}], "the_guest_in_the_bulk": {"sort": "an added atom", "neighbours_A": [["Ru", 1.88], ["Ru", 1.91], ["Ru", 1.91], ["Ru", 1.91]], "Voronoi_volume_A3": 9.9, "Bader_charge_e": -0.98}, "farthest_that_a_host_atom_moved_A": 0.45, "with_the_guests": {"repeat's_area_A2": 124.5, "excess_volume_A3_per_A2": 0.35, "disturbed_atoms_per_nm2": 32.9, "thickness_of_their_layer_A": 5.5, "change_in_pairs_within_3.24_A_per_nm2": {"Ru–Ru": -19.3}, "shortest_distances_A": {"Ru–Ru": {"here": 2.33, "in_the_bulk": 2.64}}, "roomiest_hole's_distance_to_its_atoms_A": {"here": 2.28, "in_the_bulk": 1.89}}, "clean": {"repeat's_area_A2": 124.5, "excess_volume_A3_per_A2": 0.28, "disturbed_atoms_per_nm2": 32.9, "thickness_of_their_layer_A": 5.3, "change_in_pairs_within_3.24_A_per_nm2": {"Ru–Ru": -15.3}, "shortest_distances_A": {"Ru–Ru": {"here": 2.32, "in_the_bulk": 2.64}}, "roomiest_hole's_distance_to_its_atoms_A": {"here": 2.22, "in_the_bulk": 1.89}}}, "structure": {"repeat_in_the_plane_A": [[10.6408, 0.0, 0.0], [1.3638, 11.6981, 0.0]], "lower_crystal": {"fills_the_heights_below_A": 0.0, "vectors_A": [[-10.6408, 0.0, 0.0], [-1.3638, -11.6981, 0.0], [2.4041, -1.2175, 0.2169]], "atoms_A": [["Ru", 1.792, 7.584, -2.567], ["Ru", 1.282, 7.027, -0.036]]}, "atoms_between_A": [["Ru", 10.723, 4.664, 0.045], ["Ru", 3.678, 5.817, 0.173], ["Ru", 2.489, 3.451, 0.233], ["Ru", 6.1, 4.586, 0.386], ["Ru", 4.888, 2.227, 0.471], ["Ru", 8.491, 3.369, 0.64], ["Ru", 7.294, 1.014, 0.709], ["Ru", 10.875, 2.146, 0.833], ["Ru", 11.054, 11.495, 0.892], ["Ru", 2.664, 0.937, 1.058], ["Ru", 2.844, 10.299, 1.129], ["Ru", 6.423, 11.425, 1.267], ["Ru", 5.231, 9.061, 1.322], ["Ru", 8.842, 10.202, 1.482], ["Ru", 7.627, 7.86, 1.579], ["Ru", 11.239, 9.005, 1.684], ["Ru", 10.024, 6.616, 1.762], ["Ru", 3.012, 7.773, 1.878], ["Ru", 1.802, 5.423, 1.986], ["Ru", 4.218, 4.179, 2.12], ["Ru", 5.407, 6.548, 2.142], ["Ru", 7.78, 5.33, 2.347], ["Ru", 6.601, 2.965, 2.452], ["Ru", 10.223, 4.1, 2.584], ["Ru", 9.018, 1.742, 2.668], ["Ru", 1.956, 2.909, 2.767], ["Ru", 0.758, 0.553, 2.845], ["Ru", 4.424, 1.665, 3.046], ["Ru", 4.559, 11.032, 3.093], ["Ru", 6.955, 9.823, 3.302], ["Ru", 6.775, 0.478, 3.316], ["Ru", 10.549, 10.895, 3.441], ["Ru", 9.346, 8.581, 3.505], ["Ru", 1.132, 7.403, 3.63], ["Ru", 2.309, 9.75, 3.695], ["Ru", 4.745, 8.515, 3.827], ["Ru", 3.513, 6.179, 3.95], ["Ru", 7.137, 7.255, 4.122], ["Ru", 5.94, 4.923, 4.197], ["Ru", 9.507, 6.139, 4.264], ["Ru", 8.324, 3.734, 4.348], ["Ru", 3.645, 3.726, 4.524], ["Ru", 1.332, 4.854, 4.565], ["Ru", 2.466, 1.24, 4.697], ["Ru", 10.752, 2.558, 4.707], ["Ru", 6.126, 2.402, 5.042], ["Ru", 8.544, 1.072, 5.155], ["Ru", 4.852, 0.114, 5.237], ["Ru", 8.657, 10.504, 5.305], ["Ru", 0.246, 0.06, 5.383], ["Ru", 2.851, 8.03, 5.571], ["Ru", 11.045, 9.418, 5.591], ["Ru", 4.028, 10.418, 5.673], ["Ru", 6.398, 9.219, 5.702], ["Ru", 5.22, 6.866, 5.866], ["Ru", 11.263, 6.945, 6.036], ["Ru", 8.945, 7.991, 6.053], ["Ru", 9.999, 4.595, 6.168], ["Ru", 7.36, 5.244, 6.388], ["Ru", 3.913, 2.591, 6.537], ["Ru", 3.126, 5.417, 6.586], ["Ru", 8.389, 2.806, 6.803], ["Ru", 1.427, 3.342, 7.094], ["Ru", 2.129, 0.801, 7.115], ["O", 3.371, 9.074, 7.144], ["Ru", 6.747, 0.532, 7.172], ["Ru", 7.031, 7.564, 7.561], ["Ru", 1.843, 10.438, 7.612], ["Ru", 6.103, 3.137, 7.653], ["Ru", 6.389, 10.301, 7.873], ["Ru", 10.392, 1.267, 7.884], ["Ru", 0.859, 5.78, 8.037], ["Ru", 5.387, 5.647, 8.134], ["Ru", 10.65, 8.496, 8.148], ["Ru", 4.443, 1.031, 8.381], ["Ru", 4.665, 8.263, 8.54], ["Ru", 10.066, 10.998, 8.549], ["Ru", 9.769, 3.918, 8.583], ["Ru", 3.619, 3.72, 8.756], ["Ru", 9.047, 6.445, 8.787], ["Ru", 4.074, 10.81, 9.015], ["Ru", 7.943, 1.92, 9.125], ["Ru", 3.053, 6.262, 9.19], ["Ru", 8.344, 9.059, 9.239], ["Ru", 1.917, 1.737, 9.414], ["Ru", 7.319, 4.509, 9.501], ["Ru", 2.301, 8.788, 9.66], ["Ru", 7.662, 11.615, 9.724], ["Ru", 1.318, 4.192, 9.934], ["Ru", 6.576, 7.057, 9.991], ["Ru", 1.584, 11.413, 9.995], ["Ru", 5.555, 2.529, 10.175], ["Ru", 11.208, 6.87, 10.271], ["Ru", 5.915, 9.631, 10.384], ["Ru", 10.198, 2.245, 10.484], ["Ru", 10.533, 9.423, 10.627], ["Ru", 4.875, 5.08, 10.632], ["Ru", 3.837, 0.529, 10.834], ["Ru", 9.493, 4.876, 10.911], ["Ru", 4.188, 7.666, 11.046], ["Ru", 8.486, 0.269, 11.081], ["Ru", 8.818, 7.434, 11.283], ["Ru", 3.182, 3.094, 11.286], ["Ru", 3.484, 10.245, 11.476], ["Ru", 7.78, 2.878, 11.547], ["Ru", 2.471, 5.688, 11.707], ["Ru", 8.124, 9.994, 11.733], ["Ru", 1.441, 1.108, 11.925], ["Ru", 7.103, 5.436, 11.981], ["Ru", 1.768, 8.27, 12.122], ["Ru", 6.077, 0.883, 12.184], ["Ru", 0.736, 3.688, 12.375], ["Ru", 6.411, 8.026, 12.429], ["Ru", 11.732, 10.83, 12.549], ["Ru", 5.394, 3.46, 12.648], ["Ru", 10.694, 6.277, 12.776], ["Ru", 5.727, 10.595, 12.844], ["Ru", 9.668, 1.702, 12.991], ["Ru", 4.696, 6.045, 13.074], ["Ru", 10.016, 8.847, 13.198], ["Ru", 3.675, 1.474, 13.299], ["Ru", 8.99, 4.285, 13.435], ["Ru", 4.012, 8.611, 13.518], ["Ru", 9.319, 11.417, 13.627], ["Ru", 2.985, 4.058, 13.738], ["Ru", 8.302, 6.865, 13.858], ["Ru", 3.322, 11.191, 13.946], ["Ru", 7.273, 2.295, 14.079], ["Ru", 2.291, 6.64, 14.154], ["Ru", 7.611, 9.441, 14.287], ["Ru", 1.268, 2.067, 14.378], ["Ru", 6.587, 4.884, 14.527], ["Ru", 1.598, 9.211, 14.581], ["Ru", 5.562, 0.314, 14.726], ["Ru", 0.579, 4.655, 14.81], ["Ru", 5.893, 7.457, 14.95], ["Ru", 10.188, 0.08, 15.013], ["Ru", 4.868, 2.897, 15.171], ["Ru", 10.527, 7.23, 15.229], ["Ru", 5.207, 10.033, 15.39], ["Ru", 9.503, 2.664, 15.449], ["Ru", 4.177, 5.474, 15.61], ["Ru", 9.837, 9.798, 15.658], ["Ru", 3.149, 0.907, 15.819]], "upper_crystal": {"fills_the_heights_above_A": 15.85, "vectors_A": [[-10.6408, 0.0, 0.0], [-1.3638, -11.6981, 0.0], [-1.0267, -4.5604, 0.2167]], "atoms_A": [["Ru", 3.151, 0.912, 15.814], ["Ru", 1.955, -0.509, 13.935]]}}, "run_times": ["relaxations of the guest in the boundary's holes, on the learned potential PET-MAD (288 atoms): 1,490 s on 32 vCPUs (AMD EPYC).", "r²SCAN relaxation of the boundary with its guest, in our DFT code (288 atoms): 22 s on one H200.", "r²SCAN single points of the grains' perfect crystals, in our DFT code, 2 runs (2 atoms): 10 to 17 s each on one H200.", "r²SCAN relaxation of the clean boundary, in our DFT code (286 atoms): 11 s on one H200.", "relaxations of the guest in the perfect crystal's holes, on the learned potential PET-MAD (145 atoms): 95 s on 16 vCPUs (Intel Xeon).", "r²SCAN relaxation of the guest in the perfect crystal, in our DFT code, 3 runs (144 to 145 atoms): 184 to 344 s each on 16 vCPUs (AMD EPYC).", "r²SCAN single point of the perfect supercell, in our DFT code (144 atoms): 56 s on 16 vCPUs (AMD EPYC).", "r²SCAN single point of the guest in the perfect crystal, in our DFT code (145 atoms): 90 s on one H200.", "r²SCAN single point of the perfect supercell, in our DFT code (144 atoms): 72 s on one H200.", "PBEsol relaxation of the bulk, in our DFT code (2 atoms): 8 s on 16 vCPUs (AMD EPYC).", "PBEsol single point of the guest in the perfect crystal, in our DFT code (145 atoms): 56 s on one H200.", "PBEsol single point of the perfect supercell, in our DFT code (144 atoms): 40 s on one H200.", "RPBE relaxation of the bulk, in our DFT code (2 atoms): 9 s on 16 vCPUs (AMD EPYC).", "RPBE single point of the guest in the perfect crystal, in our DFT code (145 atoms): 57 s on one H200.", "RPBE single point of the perfect supercell, in our DFT code (144 atoms): 44 s on one H200.", "r²SCAN single point of the bicrystal with its guests, in our DFT code (288 atoms): 115 s on one H200.", "PBEsol single point of the bicrystal with its guests, in our DFT code (288 atoms): 58 s on one H200.", "PBEsol single points of the grains' perfect crystals, in our DFT code (2 atoms): 16 s on one H200.", "RPBE single point of the bicrystal with its guests, in our DFT code (288 atoms): 66 s on one H200.", "RPBE single points of the grains' perfect crystals, in our DFT code (2 atoms): 11 s on one H200.", "r²SCAN single point of the bicrystal, in our DFT code (286 atoms): 116 s on one H200.", "PBEsol single point of the bicrystal, in our DFT code (286 atoms): 81 s on one H200.", "RPBE single point of the bicrystal, in our DFT code (286 atoms): 64 s on one H200.", "r²SCAN transmission in our DFT code, 2 runs (419 to 420 atoms): 437 to 449 s each on one H200.", "PBEsol transmission in our DFT code, 2 runs (419 to 420 atoms): 388 to 392 s each on one H200.", "LAK transmission in our DFT code, 2 runs (419 to 420 atoms): 487 to 488 s each on one H200.", "r²SCAN relaxation of the boundary with its guests taken out again, in our DFT code (286 atoms): 20 s on one H200."]}